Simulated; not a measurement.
{"fragment": "NiCp(NO)", "formula": "NiC5H5NO", "covered_by": "CH3*, 6 in the cell, or 5.2 a nm²", "abbreviations": {"Cp": "cyclopentadienyl, C5H5"}, "face": "NiSi(111)", "about": "Part of a network of reactions for the thermal atomic layer deposition of NiSi on itself. The slab was cut from the crystal at rev-vdW-DF2's lattice (a = 5.156, b = 3.364, c = 5.600 Å), and is 8.2 Å thick, with its lowest 57% of atoms held and Ni and Si outermost. In rev-vdW-DF2 it had the lowest surface energy, by only 1 to 3%, of 39 endings of 9 low-index faces that aren't polar, each in its smallest cell, at chemical potentials midway between those of the film's equilibria with its two neighbouring solids. In rev-vdW-DF2's tests of this slab with Cl, CO and an adatom, a finer k-mesh than the energies' moved an energy of adsorption by up to 0.01 eV (0.8%), a wider cell (where the site was the same) by 0.009 eV (0.7%), and more held layers by 0.03 eV (2.3%), where the percentages are of those energies' mean size.", "method": "Plane-wave PAW DFT in our DFT code. rev-vdW-DF2 made the structures and vibrations, from starts that learned potentials proposed, and r²SCAN+rVV10, optB88-vdW and RPBE are single points on those structures. optB88-vdW is close kin to rev-vdW-DF2, so their agreement shows little. RPBE has no dispersion, so it binds large fragments too weakly, to the slab and to each other. A star marks what is adsorbed. Energies are electronic, with no zero-point energy unless they say so. PET-MAD ran with D3 dispersion. The slab is Ni42Si48, with its lowest 51 atoms held, in a cell of 1.16 nm² by 27.5 Å, with a dipole correction. Its k-mesh is 2×2 shifted for structures and 3×3 shifted for energies, which are extrapolated from a Gaussian smearing of 0.2 eV. Each energy had a search for lower electronic states. rev-vdW-DF2's also tested for a magnet, and the other methods have spin only where it found one. In a bond or a structure the slab's atoms are marked (s) and the layer's (l), and z is from the slab's highest atom under the layer alone. Atoms count as bonded within 1.22 times the sum of their covalent radii plus 0.1 Å, and hollows of different stacking aren't told apart. Wavenumbers are with the slab held still, so by the reduced mass the stretch of a bond to one of its atoms is too low, by up to about half where that atom is much the lighter. The layer is held still too, so the stretch of a heavy atom's bond to one of its light atoms can be several times too low. The layer's copies are spectators, and whatever the equation names is added to them. Every structure has that same count, which stay whole on the slab but are arranged anew, and its energy is taken against the layer alone, as its own search arranged it, which needn't be the lowest way. What is added can squeeze the spectators into the rest of a small cell, which can cost more than on a wide face at this coverage. Only a metal atom that is added, bare or in a complex, may bond to spectators, and not if one of its ligands is their like. Any other bond to one counts as another species, and so as another step. Whether such a layer would form, or last at a process's temperature, isn't tested here.", "the_layer_alone_in_rev-vdW-DF2": {"copies_by_their_bonds": {"C to 1 Si": 6}}, "known_errors": ["Against 9 binding energies of H, O and small molecules on Ru, Rh and Ir, derived from measurements, the mean absolute error was 0.33 eV (29% of the mean size) in rev-vdW-DF2, 0.49 (43%) in r²SCAN+rVV10, 0.33 (29%) in optB88-vdW and 0.29 (25%) in RPBE. In rev-vdW-DF2, all of them were too strong. RPBE's error is mostly that of NH₃ and two alkanes, which it binds too weakly or not at all. In rev-vdW-DF2, 7 differences between them of over 0.2 eV (0.61 on average) were 25% off, and 100% had the right sign. So rev-vdW-DF2 missed our pass mark (0.2 eV and 25%, with differences under 50% off and 85% right in sign). Trends between faces are barely tested. No measured case had a halogen, a precursor or a large ligand, or was on Mo or a compound.", "In all 26 whole reactions that were checked against tabulated enthalpies (of metal halides, carbonyls and RuO₄), all four methods put the way from the gaseous precursor to the film too far uphill, by a mean 1.6 to 1.9 eV a molecule (47% to 57% of the mean size). Their spread doesn't show this error, and how it's shared among the steps is unknown.", "That check is of clean faces. Among spectators only two values were checked, water's binding among O on Ru and CO's barrier to burning among O on Rh (with 0.44 of a layer, against the measured 0.5), and the mean absolute error was 0.18 eV (20% of the mean size) in rev-vdW-DF2, 0.33 (37%) in r²SCAN+rVV10, 0.18 (21%) in optB88-vdW and 0.27 (30%) in RPBE. These are too few for a pass.", "A lower arrangement may exist. A fragment that is no step's reactant has seldom had such a start.", "Of 161 random states and tops on covered faces, a search twice as long from another seed found one lower by over 0.1 eV for 29 (18%), by 1.12 eV at most, and only a higher one for 25. It found one for 1 of the 2 that had none.", "In 14 random cases with no spin in the narrower cells, VASP's r²SCAN+rVV10 gave the saddles' heights over their two ends within 0.008 eV of this program's on average (1.0% of their mean size), and 0.04 eV at worst."], "search": "The learned potential PET-MAD relaxed 56 starts, and then 48 changes to the lowest. The starts brought the free molecule down onto the layer or into a hole in it, or took its poses from the clean face, so a lower form may lie behind a barrier. Some were set aside, as it broke up (1 start). Another learned potential relaxed the lowest again. DFT relaxed 6 of the proposed structures.", "reaction": "NiCp(NO)(g) → NiCp(NO)*", "its_energy_eV": {"covered": {"rev-vdW-DF2": -0.83, "r²SCAN+rVV10": -1.18, "optB88-vdW": -0.93, "RPBE": 1.47, "range": "2.65 eV, 240% of their mean size (0.35 eV without RPBE)", "signs": "differ, but only by RPBE's"}, "clean": {"rev-vdW-DF2": -2.77, "r²SCAN+rVV10": -3.27, "optB88-vdW": -2.86, "RPBE": -1.33}}, "rise_from_the_clean_face_eV": {"rev-vdW-DF2": 1.94, "r²SCAN+rVV10": 2.09, "optB88-vdW": 1.93, "RPBE": 2.79, "range": "0.86 eV, 39% of their mean size (0.16 eV without RPBE)", "signs": "agree"}, "entrance": "PET-MAD pressed the molecule through the layer onto the slab and lifted it off in several ways, and DFT relaxed only the highest point of the lowest one or two, with the height of its centre held and springs that keep its bonds from stretching far, which can raise it. A point whose layer then moved by over 0.8 Å is passed over, so the easiest way in may be lower. It lay 5.3 Å from the slab, and at -0.24 eV against the free molecule in rev-vdW-DF2. So no clear barrier over the gas was seen, but the potential may hide one further in.", "in_rev-vdW-DF2": {"bonded": "Ni to 3 Si; N to 1 Ni and 2 Si; O to 1 Si", "bonded_on_the_clean_face": "Ni to 1 Ni and 2 Si; N to 2 Si; O to 1 Si", "bonds_to_the_slab_Å": {"Ni1–Si(s)": [2.34, 2.41, 2.83], "N12–Si(s)": [1.83, 1.99], "N12–Ni(s)": [2.12], "O13–Si(s)": [1.77]}, "own_bonds_Å": {"Ni1–C2": 2.24, "Ni1–C4": 2.15, "C2–C4": 1.41, "Ni1–C6": 2.07, "C4–C6": 1.44, "Ni1–C8": 2.16, "C6–C8": 1.43, "Ni1–C10": 2.24, "C2–C10": 1.43, "C8–C10": 1.42, "Ni1–N12": 1.96, "N12–O13": 1.45}, "bader_charge_e": -2.01, "bader_charges_e": {"Ni1": 0.26, "C2": -0.09, "C4": -0.11, "C6": -0.13, "C8": -0.09, "C10": -0.07, "N12": -1.15, "O13": -0.92}, "work_function_eV": {"the_layer_alone": 4.12, "with_it": 4.05}, "to_the_nearest_spectators_Å": ["H5–H(l) 1.89", "H7–H(l) 2.00", "H5–H(l) 2.25"], "structure_Å": "Ni1 0.00 0.00 1.25; C2 -1.17 -0.44 3.11; H3 -2.04 -1.09 3.16; C4 -1.17 0.93 2.79; H5 -2.03 1.55 2.58; C6 0.20 1.39 2.77; H7 0.51 2.41 2.63; C8 1.03 0.27 3.13; H9 2.11 0.28 3.24; C10 0.18 -0.85 3.31; H11 0.51 -1.86 3.50; N12 0.11 -1.67 0.22; O13 0.45 -2.79 1.07; Si(s) -1.50 -1.51 -0.63; Si(s) 0.04 1.65 -0.41; Si(s) 1.74 -0.64 -0.29; Ni(s) 0.83 -2.34 -1.65; Si(s) 1.57 -3.83 0.17; H(l) -3.70 2.42 2.36; H(l) 2.42 2.93 2.33; H(l) -3.80 0.16 2.50"}, "doubts": ["Some of these results are doubtful; see the notes after them."], "notes_on_the_results": {"doubts": ["In rev-vdW-DF2 1 of 6 starts of NiCp(NO)* didn't stay as they were. The lowest of those became NiCpN* + O*, 1.25 eV below the given state, which may be short-lived."]}, "run_times": ["a search for a fragment's layers with the learned potential PET-MAD (154 atoms): 2,962 s on 16 vCPUs (AMD EPYC).", "anneals by molecular dynamics, and relaxations with a learned potential, and not DFT (114 atoms): 121 s on one shared H100.", "relaxations with a learned potential, and not DFT, 2 runs (114 to 127 atoms): 1 to 2 s each on one shared H100.", "rev-vdW-DF2 relaxation of a slab in our DFT code, 11 runs (114 to 127 atoms): 107 to 1,064 s each on 16 vCPUs (AMD EPYC, Intel Xeon).", "rev-vdW-DF2 single point on a slab in our DFT code, with a search for lower electronic states, 8 runs (114 to 127 atoms): 38 to 685 s each on 16 vCPUs (AMD EPYC, Intel Xeon).", "a search for a fragment's poses with the learned potential PET-MAD (103 atoms): 1,452 s on 16 vCPUs (AMD EPYC).", "a search for a fragment's poses among spectators with the learned potential PET-MAD (127 atoms): 1,455 s on 16 vCPUs (Intel Xeon).", "r²SCAN+rVV10 single point on a slab in our DFT code, with a search for lower electronic states, 4 runs (114 to 127 atoms): 145 to 277 s each on 16 vCPUs (AMD EPYC, Intel Xeon).", "optB88-vdW single point on a slab in our DFT code, with a search for lower electronic states, 4 runs (114 to 127 atoms): 74 to 188 s each on 16 vCPUs (AMD EPYC, Intel Xeon).", "RPBE single point on a slab in our DFT code, with a search for lower electronic states, 4 runs (114 to 127 atoms): 59 to 106 s each on 16 vCPUs (Intel Xeon).", "rev-vdW-DF2 force constants of an adsorbate by finite differences in our DFT code, 3 runs (127 atoms): 501 to 941 s each on 16 vCPUs (AMD EPYC, Intel Xeon).", "rev-vdW-DF2 relaxation with a molecule's height held in our DFT code, with the learned potential PET-MAD choosing the steps, 2 runs (127 atoms): 225 to 563 s each on 16 vCPUs (AMD EPYC, Intel Xeon)."]}